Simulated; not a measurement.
{"material": "amorphous Si₆₁Al₁₅Mg₁₃Zr₁₁ oxynitride with 45% N", "nominal_atomic_percent": {"Al": 6.08, "Mg": 5.27, "N": 26.75, "O": 32.69, "Si": 24.74, "Zr": 4.46}, "how_its_cells_were_made": "The learned potential PET-MAD-S 1.6 cooled 6 melts of about 99 atoms (starting temperature 3600 to 4100 K) at 80 to 91 K/ps, with its pressure corrected to DFT's, to 45% of their starting temperature, and then to 300 K in a few ps. VASP, in r²SCAN+rVV10 without spin, then relaxed each glass's atoms and volume at 0 K. Springs kept the hot anions from pairing. So fast a quench leaves more disorder than a real glass has, and the composition may really crystallise or unmix.", "cell": "Number 4 of 6. One cell's values scatter about the glass's.", "atoms_in_the_cell": {"Al": 6, "Mg": 6, "N": 26, "O": 32, "Si": 24, "Zr": 4}, "structure": {"method": "A learned potential's quench, last relaxed in r²SCAN+rVV10 by our DFT code.", "cubic_cell_side_angstrom": 10.466, "positions_angstrom": {"Al": [[6.73, 0.97, 3.55], [6.78, 6.35, 5.65], [1.1, 6.59, 4.55], [3.06, 2.47, 7.31], [5.26, 5.39, 3.34], [8.18, 2.97, 9.38]], "Mg": [[3.13, 0.88, 1.29], [9.07, 6.22, 8.93], [3.5, 3.96, 9.72], [7.15, 9.3, 5.47], [9.0, 9.52, 8.58], [5.83, 0.2, 9.19]], "N": [[8.25, 0.53, 4.53], [1.51, 10.07, 1.72], [8.33, 4.55, 2.19], [8.61, 3.55, 5.03], [2.45, 2.71, 5.52], [1.94, 5.09, 8.63], [7.6, 9.43, 10.06], [9.27, 0.4, 1.72], [0.35, 1.38, 4.24], [7.56, 3.41, 7.57], [8.09, 6.54, 0.35], [1.84, 3.31, 3.22], [5.58, 7.98, 0.74], [0.44, 10.37, 9.67], [4.26, 9.2, 2.87], [8.45, 6.04, 6.82], [1.55, 2.44, 8.45], [3.04, 9.8, 5.5], [6.62, 10.39, 2.05], [10.33, 3.9, 6.81], [5.68, 5.39, 1.59], [4.14, 0.96, 7.39], [1.94, 7.93, 3.69], [1.93, 9.33, 7.69], [10.4, 0.5, 6.9], [5.51, 0.28, 4.84]], "O": [[0.19, 7.49, 5.79], [4.49, 3.48, 8.08], [0.71, 2.07, 0.99], [4.76, 9.17, 8.03], [3.38, 6.82, 1.8], [10.38, 5.57, 3.73], [4.35, 4.07, 3.91], [9.77, 4.31, 9.3], [4.01, 5.87, 10.01], [10.21, 7.92, 8.83], [4.54, 6.8, 4.09], [8.65, 8.84, 6.78], [3.83, 6.88, 7.72], [10.3, 9.37, 3.78], [5.66, 2.7, 5.98], [2.18, 7.73, 9.74], [7.99, 7.51, 4.77], [5.96, 7.82, 6.27], [9.33, 1.78, 8.65], [6.76, 5.19, 4.24], [3.08, 2.91, 0.83], [4.57, 0.01, 0.35], [6.44, 7.29, 8.82], [2.08, 5.25, 5.09], [3.24, 1.04, 3.4], [0.99, 4.73, 1.12], [6.74, 2.66, 3.23], [0.02, 7.72, 1.75], [7.4, 1.51, 10.28], [6.88, 0.61, 7.11], [5.78, 5.3, 6.68], [7.11, 4.12, 10.14]], "Si": [[9.02, 7.45, 6.04], [3.54, 7.68, 3.18], [7.23, 5.08, 0.94], [4.03, 10.24, 4.2], [8.68, 4.37, 6.65], [2.83, 6.44, 8.94], [5.49, 1.13, 6.33], [0.38, 1.17, 8.42], [0.69, 4.01, 8.37], [7.76, 0.24, 0.81], [7.04, 7.83, 10.31], [7.64, 3.92, 3.63], [5.87, 3.8, 7.19], [2.91, 4.01, 4.46], [5.27, 9.51, 1.49], [1.98, 1.8, 4.11], [0.33, 0.46, 0.89], [1.11, 8.78, 9.08], [1.65, 3.32, 1.49], [4.68, 6.54, 0.88], [0.91, 8.77, 2.59], [9.58, 0.39, 3.49], [3.45, 9.86, 7.2], [5.28, 7.62, 7.72]], "Zr": [[9.89, 5.85, 1.68], [8.67, 1.58, 6.38], [0.21, 3.74, 4.76], [0.94, 9.57, 5.79]]}}, "density": {"method": "The volume that VASP's r²SCAN+rVV10 gave after the learned potential's quench.", "known_error": "It was 4% from the measured density (root mean square) in 45 oxide glasses and dense films.", "g_per_cm3": 3.22}, "thermal_conductivity": {"method": "Calculated by the harmonic theory of Allen and Feldman, in r²SCAN+rVV10 without spin, by our plane-wave PAW DFT code. That relaxed the cell's atoms again at its volume, to 0.003 eV/Å, and found its force constants by perturbation theory, at 500 eV and Γ. They were interpolated to 4×4×4 wavevectors, with the long-ranged forces of the Born charges. A mode's diffusivity sums its couplings to the others by the heat flux, and we gave that sum's delta function a Gaussian's standard deviation of 1.6 meV, which is four spacings of the lower half of the modes. The modes have Bose–Einstein statistics, and the structure is frozen at every temperature. Anharmonicity, the long free paths of sound waves, any electrons' heat and a film's interfaces are left out.", "known_error": "It usually reads low, and it failed its check on films. For about 55 bulk oxide glasses at room temperature, it gave a median 0.8 of the measured value, and 0.65 to 1.1 for eight in ten. About a quarter of those were measured as diffusivities, which we multiplied by our own heat capacities. For 19 oxide and nitride films the median was 0.8 too, but that range was 0.5 to 1.6, and it predicted the changes between one laboratory's films no better than assuming none. In–Zn and In–Ga–Zn oxides read 0.45 to 0.75, and no oxide of Hf or Zr could be checked. Other temperatures are nearly unchecked, and the cold values can be much lower still, as Si₃N₄'s was at 100 K.", "at_300_k_w_per_m_k": 1.11, "along_x_y_and_z_at_300_k_w_per_m_k": [1.15, 1.2, 0.977], "by_temperature_w_per_m_k": {"100 K": 0.459, "150 K": 0.699, "200 K": 0.878, "250 K": 1.01, "300 K": 1.11, "400 K": 1.24, "500 K": 1.32, "600 K": 1.37}}, "dielectric_response": {"method": "Perturbation theory in r²SCAN+rVV10 by our DFT code, on a shifted 2×2×2 mesh, with the ions' part from the harmonic modes at Γ. One soft mode can dominate that part in a cell.", "known_error": "These weren't themselves checked against measurements. In 356 oxide cells both constants were a median 2% above those of a method in VASP, whose static constant erred by about 25% against measured oxides. That one was 1.6 to 1.8 times too high for five of nine films with much La or Zr, and only 0.4 to 0.6 of the four highest measured constants, those of Nb₂O₅, SrTa₂O₆, LaLuO₃ and a bismuth borate.", "electronic_dielectric_constant": 3.5, "static_dielectric_constant": 9.14, "mean_born_charges_e": {"Al": 2.83, "Mg": 2.16, "N": -2.33, "O": -1.95, "Si": 3.18, "Zr": 4.26}}, "run_times": ["r²SCAN+rVV10 relaxation, perturbation theory with a field and Allen–Feldman sums in our DFT code (98 atoms): 293 s on 16 vCPUs (AMD EPYC)."]}